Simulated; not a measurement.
{"formula": "Mg3MnO2(BO3)2", "space_group": "C2/m", "property": "lattice thermal conductivity", "of": {"temperature_K": 600}, "method": {"name": "the phonons' Boltzmann equation with three-phonon, four-phonon and isotope scattering but none by spins, and wave-like tunnelling between branches, on forces from r²SCAN+U", "program": "The DFT code, phono3py 4.13 and FourPhonon 1.3, with our own scripts for the force constants", "known_error": "In our test of r²SCAN near 300 K on 44 crystals that are bonded in three dimensions, it lay typically 13% above single crystals' measured values and 50% above polycrystals', and one in ten was off by a factor of 2. None of those was a metal or a magnet, or held hydrogen."}, "notes": ["The conductivity is a mean over directions, for the perfect lattice as it is at 0 K, whether or not that survives to this temperature.", "The force constants were fitted to the forces in 100 randomly displaced supercells, with Born charges found by perturbation theory with PBEsol+U, on the crystal as relaxed in that, with a U of 3.9 eV on Mn.", "The forces are those of the ferromagnetic state that was calculated, at 0 K. Heat that the spins carry is left out, and so is their scattering of phonons. That scattering would lower the lattice's part, above all where the spins are disordered. In our test at 300 K, MnF₂, MnO and MnTe, and NiO and Fe₂O₃ with a U, came out at 0.7 to 1.4 times their measured conductivities, but Cr₂O₃ at 3.4 times.", "The strongest bonds set the cubic forces' share, which says little of a loosely held atom.", "The carriers' medians are weighted by the heat that each mode carries, and that of the free path needn't be the product of the other two. These medians follow whichever modes still carry the heat, so more scattering can raise them.", "The carriers' speed along a direction is only its part that way, and the figures that name no direction are of the mean.", "Branches are counted from the lowest at each wavevector.", "The phonons' mesh has 546 wavevectors, and a listed mode's share of the heat is that of all its equivalent wavevectors together. The modes nearest Γ also stand for the longer waves that the mesh misses, so their shares, and those of the lowest frequencies, depend on the mesh.", "Tunnelling between branches is in the conductivity, and is left out of the shares of the heat and of the medians.", "The crystal is taken as perfectly ordered, and any mixing of its elements on one kind of site, as in a solid solution, would usually lower the conductivity, and greatly if their masses differ widely.", "An element's sites are numbered in the order in which the structure lists them.", "The heat capacity and the diffusivity too are the vibrations' alone.", "Wavevectors q are in the reciprocal axes of the conventional cell.", "The remaining notes are on the crystal's structure and ground state.", "In our tests on oxides, the gap in r²SCAN with a U missed measured ones by 0.5 eV on average, and was about as often too wide as too narrow.", "r²SCAN+U can choose the wrong magnetic order, or give one to a crystal that really has none."], "caution": "The crystal's structure or ground state is in some doubt; see the notes after the results.", "structure": {"cell": {"a": 16.804, "b": 3.001, "c": 5.189, "beta": 90.85}, "sites": [["Mg", "2a", 0, 0, 0], ["Mg", "4i", 0.1839, 0, 0.3351], ["Mn", "2d", 0, 0.5, 0.5], ["B", "4i", 0.352, 0, 0.1626], ["O", "4i", 0.0567, 0, 0.3537], ["O", "4i", 0.3088, 0, 0.3815], ["O", "4i", 0.3244, 0, 0.92], ["O", "4i", 0.4376, 0, 0.1851]], "relaxed_in": "r²SCAN+U (U = 1.7 eV on Mn)", "starting_structure": "a guess, made by putting other elements into another crystal's structure, and relaxing or resizing it with learned potentials"}, "values": {"conductivity_W_per_m_K": 10, "conductivity_by_axis_W_per_m_K": {"a": 5.9, "b": 14, "c": 10}, "isotopically_pure_conductivity_W_per_m_K": 10, "conductivity_in_100_nm_grains_W_per_m_K": 8.0, "conductivity_by_axis_within_one_100_nm_grain_W_per_m_K": {"a": 4.2, "b": 12, "c": 7.8}, "frequency_below_which_heat_is_carried_in_100_nm_grains_cm-1": {"50%": 159, "90%": 331}, "percent_of_heat_by_the_lowest_three_branches_in_100_nm_grains": 56, "lattice_thermal_diffusivity_mm2_per_s": 2.7, "isochoric_heat_capacity_MJ_per_m3_K": 3.82, "heat_carriers": {"median_free_path_nm": 14, "median_speed_km_per_s": 4.4, "median_lifetime_ps": 3.0, "percent_of_heat_capacity_that_carries_half_the_heat": 1.6}, "heat_carriers_along_the_best_direction": {"median_speed_km_per_s": 3.5, "median_lifetime_ps": 2.3, "percent_of_heat_capacity_that_carries_half_the_heat": 1.7}, "heat_carriers_along_the_worst_direction": {"median_speed_km_per_s": 3.3, "median_lifetime_ps": 5.0, "percent_of_heat_capacity_that_carries_half_the_heat": 0.25}, "frequency_below_which_heat_is_carried_cm-1": {"50%": 127, "90%": 306}, "percent_of_heat_by_frequency_cm-1": {"0 to 50": 9, "50 to 100": 26, "100 to 150": 22, "150 to 200": 16, "200 to 250": 10, "250 to 300": 6, "300 to 350": 4, "350 to 400": 2, "over 400": 5}, "percent_of_heat_by_branch": {"1": 24, "2": 23, "3": 17, "4": 8, "5": 5, "6": 4, "7 to 42": 20}, "modes_that_carry_the_most_heat": [{"branch": 2, "at": "q = (0, 0, 1/7)", "equivalent_wavevectors": 2, "frequency_cm-1": 52, "speed_km_per_s": 5.7, "lifetime_ps": 30, "percent_of_heat": 2.6}, {"branch": 2, "at": "q = (1/3, 0, 0)", "equivalent_wavevectors": 2, "frequency_cm-1": 35, "speed_km_per_s": 5.3, "lifetime_ps": 53, "percent_of_heat": 2.5}, {"branch": 1, "at": "q = (0, 1/13, 1/7)", "equivalent_wavevectors": 4, "frequency_cm-1": 59, "speed_km_per_s": 4.9, "lifetime_ps": 23, "percent_of_heat": 2.2}, {"branch": 1, "at": "q = (1/3, 0, 0)", "equivalent_wavevectors": 2, "frequency_cm-1": 23, "speed_km_per_s": 3.5, "lifetime_ps": 110, "percent_of_heat": 2.2}, {"branch": 3, "at": "q = (0, 0, 1/7)", "equivalent_wavevectors": 2, "frequency_cm-1": 93, "speed_km_per_s": 9.4, "lifetime_ps": 8.5, "percent_of_heat": 2.0}, {"branch": 3, "at": "q = (1/3, 1/13, 0)", "equivalent_wavevectors": 4, "frequency_cm-1": 85, "speed_km_per_s": 7.6, "lifetime_ps": 7.6, "percent_of_heat": 1.7}, {"branch": 3, "at": "q = (0, 1/13, 0)", "equivalent_wavevectors": 2, "frequency_cm-1": 73, "speed_km_per_s": 8.5, "lifetime_ps": 9.2, "percent_of_heat": 1.6}, {"branch": 2, "at": "q = (0, 1/13, 1/7)", "equivalent_wavevectors": 4, "frequency_cm-1": 71, "speed_km_per_s": 5.6, "lifetime_ps": 11, "percent_of_heat": 1.4}], "heat_capacity_weighted_anharmonic_linewidth_percent_of_frequency": 2.1, "cubic_forces_at_classical_thermal_displacements_percent_of_harmonic": 18, "four_phonon_percent_of_heat_carrying_phonons_scattering": 10, "tunnelling_percent_of_conductivity": 7}, "ground_state": {"method": "r²SCAN+U", "program": "dft", "energy_above_hull_meV_per_atom": 0, "magnetic_order": "ferromagnetic", "kind_of_order_is_decided_in_this_method": false}, "notes_on_the_results": {"notes": ["The conductivity would be 12% higher without four-phonon scattering, and 1% lower in the relaxation-time approximation.", "Our own correction for the longest sound waves, which phono3py's mesh samples poorly, gives 11% of the conductivity.", "The grains' walls are taken to scatter every phonon. The conductivity in grains includes 0.70 W/(m K) of tunnelling, which was calculated again with the walls' scattering added to the modes' widths. The values by axis within one grain include tunnelling.", "Tunnelling isn't calculated again for the mean values without four-phonon scattering and with one isotope of each element, but is held at 0.70 W/(m K).", "By the fitted force constants, the lowest optical mode at Γ is 97 cm⁻¹, moving the atoms mostly along b, with 45% of its kinetic energy on O (16% on O3 and 13% on O4), 32% on Mg (22% on Mg2) and 21% on Mn; and the lowest mode of the waves that double the cell, at the zone-boundary point q = (1, 0, 0), is 56 cm⁻¹, moving the atoms mostly along b, with 40% of its kinetic energy on O (22% on O4 and 16% on O1), 38% on Mn and 19% on Mg (17% on Mg1). A mode can be low because its atoms are heavy, so these shares needn't show which atom is held most loosely.", "A separate calculation of its harmonic spectrum, by frozen waves, found no imaginary mode at its own wavevectors.", "The remaining notes are on the crystal's structure and ground state.", "The magnetic order is undecided, since the lowest states are too close to rank with confidence.", "The gap depends on the order: in r²SCAN+U and on the same k-points, another state, with opposed spins and no net moment, has a gap that is 0.05 eV wider."]}, "run_times": {"this_property": ["Drawing of randomly displaced supercells: 2 s on 4 vCPUs (Intel Xeon).", "r²SCAN+U single point, 104 runs (spin-polarised): from 6 s (42 atoms, 12 k-points) to 43 s (70 atoms, 3×3×3 k-mesh) on 16 vCPUs, summing to 29 min.", "PBEsol+U single point (14 atoms, 80 k-points, spin-polarised): 8 s on 4 vCPUs (AMD EPYC).", "PBEsol+U single point (14 atoms, 288 k-points, spin-polarised): 9 s on 16 vCPUs (AMD EPYC).", "PBEsol+U relaxation (14 atoms, 80 k-points, spin-polarised, 6 steps): 10 s on 16 vCPUs (AMD EPYC).", "PBEsol+U single point with band energies, 2 runs (14 atoms, 288 k-points, spin-polarised): 10 s (bands at 36 k-points) and 13 s (bands at 137 k-points) on 16 vCPUs (AMD EPYC).", "PBEsol+U DFPT permittivity and Born charges with their ground state (14 atoms, 160 k-points, further k-points of its own for the field's response, spin-polarised): 32 s on 16 vCPUs (AMD EPYC).", "phono3py and FourPhonon, phonon Boltzmann transport with three-phonon scattering and randomly sampled four-phonon processes, after a fit of force constants to given forces (14 atoms, 546 three-phonon q-points): 6.5 min on 16 vCPUs (AMD EPYC).", "Together these used 9.9 vCPU-hours."]}}